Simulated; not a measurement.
{"formula": "CoUS3", "space_group": "Pnma", "property": "vacancy", "of": {"defect": "S vacancy", "site": ["S", "8d", 0.1735, 0.5523, 0.6702], "charge": 0}, "method": {"name": "r²SCAN supercell, relaxed in a fixed cell", "program": "dft", "known_error": "In 25 pure metals the vacancy's energy was 0.3 eV from the measured one on average and up to 1.1 eV off; no alloy or metallic compound was checked, and of magnetic compounds only two oxides, whose O vacancies were 0.3 and 0.9 eV too high."}, "notes": ["It is in a ferromagnetic supercell of 80 atoms that repeats every 11.9 Å.", "In the compound the chemical potential of S is at most its element's, and wherever it is lower, the vacancy costs less by as much.", "An element's sites are numbered in the order in which the structure lists them.", "The values leave out spin–orbit coupling.", "The remaining notes are on the crystal's structure and ground state.", "A partly filled 5f shell has several states in r²SCAN, and a calculation can end in one that is up to 0.1 eV per atom above the lowest, with another gap and another ranking of the magnetic orders.", "The ground state's moments on uranium are the spins alone, without the orbital moments that spin–orbit coupling brings. The real moments on uranium, and their order, may be quite different, or they may vanish.", "r²SCAN puts the filled 5f levels of uranium too high and the empty ones too low, which can close a gap, and then makes its magnetic order unreliable.", "Without a U, r²SCAN can turn an insulating sulfide or selenide with moments into a metal, as r²SCAN did GaV₄S₈ in our tests, though most such metals had no gap in HSE06 either.", "r²SCAN can give a metal moments that are too large, or that the real one lacks, and can choose the wrong order."], "caution": "Some of these results are doubtful; see the notes after them.", "values": {"formation_energy_with_its_atom_put_in_its_element_eV": 2.05, "the_same_with_no_atom_moved_eV": 2.76, "element_as": "orthorhombic S₈ (space group Fddd)", "change_of_net_moment_muB": 2.0}, "structure": {"cell": {"a": 7.027, "b": 8.642, "c": 5.943}, "sites": [["Co", "4a", 0, 0, 0], ["U", "4c", 0.1232, 0.25, 0.4375], ["S", "4c", 0.4701, 0.25, 0.6307], ["S", "8d", 0.1735, 0.5523, 0.6702]], "relaxed_in": "r²SCAN", "starting_structure": "a calculated one from the Open Quantum Materials Database"}, "ground_state": {"method": "r²SCAN", "program": "dft", "energy_above_hull_meV_per_atom": 20, "magnetic_order": "ferromagnetic"}, "notes_on_the_results": {"notes": ["Of the sites that DFT relaxed, the cheapest is S2.", "Relaxing moves the nearest atoms: 2 Co by 0.23 Å outwards on average; 2 U by 0.19 Å outwards on average.", "A learned potential (PET-OMat) gave DFT its first guesses. It also pushed the atoms around this vacancy to look for other minima, and the lowest that it reached in that way led DFT to the same energy as another starting structure. Also relaxed: S1, 0.17 eV higher (its largest move is U's 0.20 Å). That comparison is only on the relaxation's coarser k-points.", "The supercell may have ended in another state of the 5f electrons than the perfect crystal, which would shift this energy."]}, "run_times": {"this_property": ["The learned potential PET-OMat, relaxations of a supercell with a vacancy (79 atoms, 2 defect positions): 2.1 min on 16 vCPUs (Intel Xeon).", "r²SCAN relaxation in a fixed cell, 5 runs (16 k-points, spin-polarised): from 4.5 min to 6.9 min (both of those: 79 atoms, 7 steps) on 16 vCPUs (AMD EPYC), summing to 28 min.", "r²SCAN single point, 4 runs (spin-polarised): from 17 s (20 atoms, 64 k-points) to 3.8 min (79 atoms, 16 k-points) on 16 vCPUs (AMD EPYC), summing to 7.2 min.", "r²SCAN single point (79 atoms, 96 k-points, spin-polarised): 12 min on 32 vCPUs (AMD EPYC).", "Together these used 16 vCPU-hours.", "Its runs, timed or not, include those on the perfect crystal, but not any shared ones behind its element's energy."]}}